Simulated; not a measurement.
{"formula": "RbYO2", "space_group": "R-3m", "property": "point defect", "of": {"defect": "Yb on Y's site"}, "method": {"name": "r²SCAN supercell at one k-point, searched from several starting structures in PBEsol, corrected for its size, and set against HSE06's band edges", "program": "VASP 6.6.1, with our DFT code for the band edges and the permittivity, and pydefect 0.10.1 for the correction", "known_error": "Levels of a 4f shell weren't checked against measurement, but in r²SCAN Eu's lay 1.1 and 2.9 eV nearer the valence band, in two crystals, than an empirical model of spectra puts them; formation energies were 0.5 eV off for Schottky and Frenkel pairs, nearly all in halides, and a like calculation of neutral oxygen vacancies was 0.8 eV off."}, "notes": ["Charges from +3 to −1 were calculated, in a supercell of 48 atoms whose images lie 9.7 Å apart. There, at one mean-value k-point, away from Γ, VASP relaxed 19 defect structures with PBEsol, and then, with r²SCAN, the best at each charge that the defect held. A relaxation stops, often at its first step in the second functional, once it is predicted to gain under 4 meV more in the first or 8 meV in the second, and that gain is counted. One that runs out of steps may have up to 50 meV left. The size correction (after Kumagai and Oba) uses a static permittivity of 9.9 to 16.1 by axis.", "Each charge's spin was chosen at a k-point that splits degenerate levels, and in PBEsol unless another came close there, so a higher one may be the true one. Only the nearest neighbours are listed, so longer bonds may be left out.", "The remaining notes are on the crystal's structure and ground state.", "The gap in r²SCAN is typically 20 to 30% too narrow, by our tests."], "caution": "Some of these results are doubtful; see the notes after them.", "structure": {"cell": {"a": 3.482, "c": 19.517}, "sites": [["Rb", "3a", 0, 0, 0], ["Y", "3b", 0, 0, 0.5], ["O", "6c", 0, 0, 0.2253]], "relaxed_in": "r²SCAN", "starting_structure": "a calculated one from the Materials Project"}, "values": {"stable_charges": null, "transition_levels": null, "formation_energy_with_fermi_level_at_valence_band_top_eV": null, "formation_energy_with_fermi_level_in_mid_gap_eV": null}, "ground_state": {"method": "r²SCAN", "program": "our DFT code", "energy_above_hull_meV_per_atom": 0, "magnetic_order": "none"}, "notes_on_the_results": {"notes": ["The band edges are HSE06's, by our DFT code, 5.2 eV apart. Aligned by the mean electrostatic potential, HSE06's valence-band top lies 0.74 eV below r²SCAN's, and its conduction-band bottom 0.28 eV above r²SCAN's, whose gap is 4.14 eV with the supercell's settings. Unless it is said below, a deep level stays put while those edges move, so its depth changes by that edge's shift.", "The defect's levels aren't settled, since at a charge of +3 and +1 a run didn't finish or didn't settle.", "The study goes on without counting those runs of the defect, so none of the numbers below is settled. As the Fermi level rises through the gap, the defect's charge goes from +1 to 0, then −1. (+1/0) lies 1.01 eV above the valence-band top and 4.15 eV below the conduction-band bottom. (0/−1) lies 4.26 eV above the valence-band top and 0.90 eV below the conduction-band bottom. A missing state could only deepen the acceptor level.", "At a charge of −1, it has 6 O at 2.37 Å, where Y had 6 O at 2.31 Å. At a charge of 0, with one unpaired electron and 89% of the atoms' spin on one Yb, it has 6 O at 2.30 Å, where Y had 6 O at 2.31 Å. At a charge of +1, with two unpaired electrons and 59% of the atoms' spin on one Yb, it has 6 O at 2.23 Å, where Y had 6 O at 2.31 Å.", "Formation energy, not settled: 0.03 eV with the Fermi level in mid-gap (−0.98 eV at the valence-band top and −0.87 eV at the conduction-band bottom), under the conditions of growth that favour the defect most, with chemical potentials, counted from the elements at 0 K, of −2.49 eV for Yb and −3.47 eV for Y, in equilibrium with solid RbYbO₂ from the Materials Project. Where the energy is below zero, the defect would form until it had moved the Fermi level.", "At a charge of −1 the defect can capture a hole from the valence-band top, which frees 4.26 eV. Its luminescence isn't settled, since its levels aren't, so these numbers are only for information. The atoms then move, by 1.1 amu^½ Å in mass-weighted distance, and give 0.76 eV to phonons, so the emission peaks at 3.50 eV. Of that relaxation, 0.43 eV is the correction for the cell's size, mostly for the ions' polarisation beyond it. The motion and its forces are only those within the cell. By the forces that set off that motion, the phonons' mean energy is 55 meV, and so the Huang–Rhys factor is 14. That makes the band 0.48 eV wide at half its height in the cold, and 0.55 eV at 300 K. The two states' parabolas cross 4.0 eV up, which is the classical barrier to capture without light. Any error in HSE06's gap passes into these energies.", "At a charge of +3, +1 and −1 at least one starting structure didn't settle, or rearranged the whole cell, and is left out. Where Yb has a partly filled d or f shell, its levels are less sure, since r²SCAN misplaces such a shell. Spin–orbit coupling is left out, though it is strong in the f shell of Yb.", "Another form of this crystal is 2 meV per atom lower, so this one may be unstable to a distortion that this supercell can't hold."]}, "run_times": {"this_property": ["Our DFT code, r²SCAN single point (4 atoms, 196 k-points): 5 s on 4 vCPUs (AMD EPYC).", "Our DFT code, HSE06 single point with band energies (4 atoms, 81 k-points, bands at 2 k-points): 13 s on 16 vCPUs (AMD EPYC).", "Our DFT code, r²SCAN single point with band energies (4 atoms, 432 k-points, bands at 4 k-points): 6 s on 4 vCPUs (AMD EPYC).", "Our DFT code, r²SCAN DFPT Γ-point phonons, permittivity and Born charges with their ground state (4 atoms, 196 k-points, further k-points of its own for the field's response): 11 s on 4 vCPUs (AMD EPYC 9R45).", "pydefect, finite-size charge corrections, 19 runs: 1 to 3 s each on 4 vCPUs, summing to 37 s.", "Its runs, timed or not, include those on the perfect crystal, and any on an element, but not those behind its hull of competing phases."]}}